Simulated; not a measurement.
{"formula": "ZrTiAgAu", "space_group": "P4mm", "property": "magnetic moments under pressure", "method": {"name": "r²SCAN, from cells of slightly less and more volume with the shape and atoms relaxed, at 0 K", "program": "dft", "known_error": "In our tests of r²SCAN on three strongly magnetic metals, the net moment's fall with pressure was within 12% of the measured one in two of them, but three times too small in YFe₂, and in 29 crystals whose d ln m/d ln V was 1 or more, another meta-GGA found no magnetic order in half, and typically differed by a factor of two in the rest."}, "notes": ["The values leave out spin–orbit coupling."], "caution": "The crystal's structure or ground state is in some doubt; see the notes after the results.", "values": {"log_moment_slope_with_log_volume": 3.23, "hydrostatic_bulk_modulus_GPa": 125}, "structure": {"cell": {"a": 3.438, "c": 6.272}, "sites": [["Zr", "1a", 0, 0, 0], ["Ti", "1b", 0.5, 0.5, 0.2833], ["Ag", "1a", 0, 0, 0.5065], ["Au", "1b", 0.5, 0.5, 0.7555]], "relaxed_in": "r²SCAN", "starting_structure": "a calculated one from the Alexandria database"}, "ground_state": {"method": "r²SCAN", "program": "dft", "energy_above_hull_meV_per_atom": 45, "magnetic_order": "antiferromagnetic"}, "notes_on_the_results": {"notes": ["With 2% less and more volume (steps of 0.02 in ln V), and the shape and atoms relaxed, in the same magnetic order, the pressure changes by +2.62 and −2.38 GPa, which is a bulk modulus of 125 GPa. Each 1% of volume changes a by 0.36% and c by 0.29%.", "The integral of the spin density's size, which is 0.35 μB per atom, changes by −6.61% when squeezed and by +6.30% when stretched, so d ln m/d ln V is 3.23.", "The remaining notes are on the crystal's structure and ground state.", "Only some starts reach its moments, and DFT often gives such a metal moments that the real one lacks, so this one's may not be real."]}, "run_times": {"this_property": ["r²SCAN relaxation in a fixed cell, 5 runs (8 atoms, 576 k-points, spin-polarised): from 10 s (1 step) to 55 s (3 steps) on 16 vCPUs, summing to 2.6 min."]}}